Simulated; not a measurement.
{"formula": "BaRh3In2", "space_group": "P6/mmm", "property": "relaxed structure and formation energy", "method": {"name": "r²SCAN", "program": "dft", "known_error": "On alloys and other crystals with few anions or none in our tests, it missed measured formation enthalpies by 0.05 eV per atom and volumes by 1.5% on average. Its competing phases and elements may have used any of our builds. Put on one zero, their energies agreed within 0.13 meV per atom in nine of ten, but about one magnetic run in fifty ended in another state."}, "notes": ["A learned potential took the relaxation's first steps, and DFT finished it. No distortion of lower symmetry was looked for, except any that an order of spins or orbitals brings, so the crystal may be unstable against one.", "The hull is built from a list of measured and predicted phases of these elements, in the same method. Most of those were relaxed by a learned potential and then loosely by DFT, which in a few left the potential's cell as it was.", "In our tests the cohesive energies of 22 transition metals missed by 0.4 eV per atom on average, and a compound carries its elements' errors in proportion.", "The states at the Fermi level are averaged over about 0.1 eV.", "The formation energy is relative to bcc Ba, fcc Rh and tetragonal In.", "Our list of phases has no other structure of this formula, so none was compared."], "structure": {"cell": {"a": 5.941, "c": 4.124}, "sites": [["Ba", "1a", 0, 0, 0], ["Rh", "3g", 0.5, 0, 0.5], ["In", "2c", "1/3", "2/3", 0]], "relaxed_in": "r²SCAN", "before_relaxation": {"source": "a calculated one from the Alexandria database", "space_group": "P6/mmm", "cell": {"a": 5.972, "c": 4.187}, "sites": [["Ba", "1a", 0, 0, 0], ["Rh", "3g", 0.5, 0, 0.5], ["In", "2c", "1/3", "2/3", 0]]}}, "values": {"formation_energy_eV_per_atom": -0.435, "energy_above_hull_meV_per_atom": 10, "cohesive_energy_eV_per_atom": 4.29, "band_gap_eV": 0.0, "states_at_fermi_level_per_eV_per_atom": 0.52, "unenhanced_sommerfeld_coefficient_mJ_per_K2_per_mol_of_atoms": 1.22, "density_g_per_cm3": 8.9, "volume_Å3_per_atom": 21.01, "magnetic_order": "none", "dimensions_of_bonding": 3, "is_polar": false, "nearest_neighbours_Å": {"Rh–In": 2.68, "Ba–In": 3.43}, "neighbours": {"Ba": "6 In at 3.43 Å, 12 Rh at 3.62 Å and 2 Ba at 4.12 Å", "Rh": "4 In at 2.68 Å, 4 Rh at 2.97 Å and 4 Ba at 3.62 Å", "In": "6 Rh at 2.68 Å, 3 Ba at 3.43 Å and 3 In at 3.43 Å"}, "lowest_mixture_of_other_formulas": [{"formula": "Ba4Rh9In6", "space_group": "R-3m", "share_of_atoms": 0.792, "formation_energy_eV_per_atom": -0.454, "structure_is_from": "our own calculations"}, {"formula": "RhIn", "space_group": "Pm-3m", "share_of_atoms": 0.167, "formation_energy_eV_per_atom": -0.515, "structure_is_from": "the Materials Project"}, {"formula": "Rh", "share_of_atoms": 0.042}], "energy_above_that_mixture_meV_per_atom": 10}, "notes_on_the_results": {"notes": ["The relaxed crystal is itself among the listed phases, one from Alexandria.", "No lower state came from starting with parallel spins."]}, "run_times": {"relaxation_and_ground_state": ["The learned potential PET-MAD, first guess at the structure, which DFT may not use (6 atoms): 12 s on 4 vCPUs (AMD EPYC).", "r²SCAN single point, 5 runs (6 atoms): from 8 s (324 k-points, light settings) to 15 s (972 k-points) on 4 vCPUs (AMD EPYC), summing to 57 s.", "r²SCAN relaxation (6 atoms, 441 k-points, 6 steps): 15 s on 4 vCPUs (AMD EPYC).", "r²SCAN relaxation (6 atoms, 972 k-points, 5 steps): 9 s on 16 vCPUs (AMD EPYC).", "r²SCAN single point with band energies (6 atoms, 490 k-points, bands at 164 k-points): 18 s on 4 vCPUs (AMD EPYC).", "Together these used 9.2 vCPU-minutes."]}}